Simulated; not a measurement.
{"formula": "Cu3PdBr8", "space_group": "C2/m", "property": "magnetic ordering temperature, exchange couplings and magnons", "method": {"name": "r²SCAN+U+rVV10 (U = 3 eV on Cu) fit to collinear orders' energies, with a classical Monte Carlo", "program": "The DFT code and UppASD 6.0.2", "known_error": "Our tests had too few crystals with such spins to give its error."}, "notes": ["These values belong to the calculated collinear order, which may well not be the real one, and another order would have others.", "The couplings are from the energies of collinear orders, with the relaxed crystal held. 20 runs were made, in cells of up to 24 atoms. The k-meshes have 36 to 72 points. The order's distortion, which is averaged out of the structure, is left out of these runs too. It lowers the calculated order, so the model can understate that order's stability and its ordering temperature.", "Without a U, this fit gave KCuF₃ five times its measured temperature, so with spins on Cu its temperatures may be far too high.", "The Curie–Weiss temperature is much rougher than an ordering temperature, and can have the wrong sign where couplings compete.", "A coupling's neighbours are the number of such pairs that an atom of its first site has, on average.", "With the same couplings, quantum spins S would have mean-field and Curie–Weiss temperatures (S + 1)/S times as large as these classical ones.", "With a U the couplings and magnons may still be too strong. Classical spins order too low, which can hide that in the temperature.", "An element's sites are numbered as they come in the structure.", "The remaining notes are on the crystal's structure and ground state.", "A non-collinear magnetic order, of which none was calculated, may be lower.", "In our tests on five chlorides and bromides, the gap in r²SCAN with a U was up to 1.5 eV too narrow.", "r²SCAN+U+rVV10 can choose the wrong magnetic order, or give one to a crystal that really has none.", "Where Cu is beyond divalent, the gap and the moments can be false: r²SCAN with a U gave both to LaCuO₃, whose films are paramagnetic metals (Wang et al., arXiv:2504.07369, 2025)."], "caution": "Some of these results are doubtful; see the notes after them.", "structure": {"cell": {"a": 14.494, "b": 6.996, "c": 7.091, "beta": 121.09}, "sites": [["Cu", "2a", 0, 0, 0], ["Cu", "4e", 0.25, 0.25, 0], ["Pd", "2b", 0, 0.5, 0], ["Br", "4i", 0.2318, 0, 0.7476], ["Br", "4i", 0.2536, 0, 0.2412], ["Br", "8j", -0.0039, 0.2484, 0.758]], "relaxed_in": "r²SCAN+U+rVV10 (U = 3 eV on Cu)", "starting_structure": "a calculated one from the Alexandria database"}, "values": {"neel_temperature_K": null, "mean_field_temperature_K": null, "curie_weiss_temperature_K": -100, "model_keeps_the_order": null, "magnon_bandwidth_meV": null, "mean_spins_with_what_they_induce_μB": {"Cu1": 1.0, "Cu2": 1.0}, "chief_couplings": [{"pair": "Cu2–Cu2", "distance_Å": 3.5, "neighbours": 2, "spins": "half opposed", "J_meV": 7.6}, {"pair": "Cu2–Cu2", "distance_Å": 7.0, "neighbours": 2, "spins": "opposed", "J_meV": -13.0}, {"pair": "Cu2–Cu2", "distance_Å": 7.09, "neighbours": 2, "spins": "opposed", "J_meV": -5.3}, {"pair": "Cu1–Cu1", "distance_Å": 7.0, "neighbours": 2, "spins": "opposed", "J_meV": -8.9}, {"pair": "Cu1–Cu1", "distance_Å": 7.09, "neighbours": 2, "spins": "opposed", "J_meV": -8.6}]}, "ground_state": {"method": "r²SCAN+U+rVV10", "program": "dft", "energy_above_hull_meV_per_atom": 9, "magnetic_order": "antiferromagnetic"}, "notes_on_the_results": {"notes": ["They are fitted to E = −Σ J e·e over pairs of unit vectors, so a positive J favours parallel spins. There are 10 couplings, out to 7.2 Å, which take in those of longer bonds. Of the couplings, 5 are too small to tell from none, and taken as none. The fit misses the energies by 0.60 meV per spin, where those energies span 41 meV per spin. So large a misfit could hide weak couplings that matter, so the results are rough.", "All of one atom's couplings add up to: Cu1 +34.9, Cu2 +36.5 meV. In such a sum each counts as positive where it favours this order. In the model, parallel spins lie 31 meV per spin above this order, with the structure held.", "Cooled in UppASD, the model ends in a spiral or canted state, 0.37 meV per spin below this order. That gain is 2.0% of the cooled state's energy. In that state the Cu2–Cu2 pairs at 3.50 Å that are opposed in this order have a mean cosine of +0.16, and the Cu2–Cu2 pairs at 3.50 Å that are parallel in this order have a mean cosine of +0.16. The gain is under twice what the fit misses its own energies by, so it doesn't show which state is really lower.", "In a classical Monte Carlo (UppASD) the cooled state orders at 47 K, against 144 K in mean field. Since that state isn't the collinear order that was calculated, neither of its temperatures is given as a value. In one direction its order has next to no stiffness, since its layers or chains are hardly coupled or since couplings cancel, and a lone layer or chain of such spins never quite orders. So the Monte Carlo's figure is only an estimate: the temperature at which the order spreads across the finite sample that was simulated, or across one of its layers. Whether and where the real crystal orders would depend on its anisotropy and on quantum fluctuations, which are left out.", "The remaining notes are on the crystal's structure and ground state.", "In its magnetic order, a distortion shifts atoms by up to 0.02 Å, which is averaged out in the structure that is given."]}, "run_times": {"this_property": ["r²SCAN+U+rVV10 single point, 20 runs (spin-polarised): from 13 s (12 atoms, 72 k-points) to 55 s (24 atoms, 36 k-points) on 16 vCPUs, summing to 12 min.", "UppASD, classical Heisenberg Monte Carlo temperature scan with the model's ground state (6 spins and 16 couplings per cell, supercells of some thousands of spins): 2.2 min on 16 vCPUs (AMD EPYC).", "Together these used 3.9 vCPU-hours."]}}